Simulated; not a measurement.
{"formula": "Sr2Pt3AuIn4", "space_group": "P-4m2", "property": "electric field gradients and quadrupole couplings", "method": {"name": "r²SCAN", "program": "dft", "known_error": "These runs use's own PAW data, which differ from the ground state's."}, "notes": ["The gradients are for atoms at rest. Vzz is the tensor's principal value of largest size. A coupling is the size of eQVzz/h, for the isotope's tabulated quadrupole moment Q (Stone, IAEA, INDC(NDS)-0833, 2021). A site's number counts its element's sites in the structure's order.", "Spin–orbit coupling is left out, which can move the gradients at and beside Pt, Au and In. In our tests it moved some heavy elements' by next to nothing, and Bi's in Bi₂Se₃ by over half."], "caution": "Some of these results are doubtful; see the notes after them.", "structure": {"cell": {"a": 4.801, "c": 10.369}, "sites": [["Sr", "2g", 0, 0.5, 0.2387], ["Pt", "1a", 0, 0, 0], ["Pt", "2g", 0, 0.5, 0.6229], ["Au", "1b", 0.5, 0.5, 0], ["In", "1c", 0.5, 0.5, 0.5], ["In", "1d", 0, 0, 0.5], ["In", "2g", 0, 0.5, 0.8761]], "relaxed_in": "r²SCAN", "starting_structure": "a calculated one from the Alexandria database"}, "values": {"sites": {"Sr": {"Vzz_1e21_V_per_m2": -0.66, "asymmetry": 0.32, "isotope": "87Sr", "quadrupole_coupling_size_MHz": 4.89, "highest_NQR_line_MHz": 0.809}, "Pt1": {"Vzz_1e21_V_per_m2": 14.4, "asymmetry": 0.0}, "Pt2": {"Vzz_1e21_V_per_m2": -2.97, "asymmetry": 0.14}, "Au": {"Vzz_1e21_V_per_m2": 19.3, "asymmetry": 0.0, "Vzz_axis": "along c", "isotope": "197Au", "quadrupole_coupling_size_MHz": 256, "highest_NQR_line_MHz": 128}, "In1": {"Vzz_1e21_V_per_m2": 4.93, "asymmetry": 0.0, "isotope": "115In", "quadrupole_coupling_size_MHz": 92.0, "highest_NQR_line_MHz": 15.3}, "In2": {"Vzz_1e21_V_per_m2": 4.66, "asymmetry": 0.0, "isotope": "115In", "quadrupole_coupling_size_MHz": 86.9, "highest_NQR_line_MHz": 14.5}, "In3": {"Vzz_1e21_V_per_m2": -5.84, "asymmetry": 0.91, "isotope": "115In", "quadrupole_coupling_size_MHz": 109, "highest_NQR_line_MHz": 16.9}}}, "ground_state": {"method": "r²SCAN", "program": "dft", "energy_above_hull_meV_per_atom": 33, "magnetic_order": "none"}, "notes_on_the_results": {"notes": ["By Löwdin's projections in the DFT code, Au's d orbitals hold 9.66 electrons, and dxy + dx²−y² − (dxz + dyz)/2 − dz² is −0.01, with z along the axis of Vzz. These counts move charge from anions to cations, so they compare only between sites with like neighbours, and to about 0.03 electron. A positive imbalance makes Vzz more positive, but uneven p orbitals, which aren't counted, often outweigh it.", "The gradient at Pt1 and Pt2 is what is left of large parts that cancel.", "The gradient at Au is less sure than the known error says. Those of linear gold(I) were 11 to 38% too small, and those of square-planar gold(III) up to 1.9 mm/s off, most of all where the measured one is near zero.", "At Sr, Pt1, Pt2, In1, In2 and In3, a coarser mesh of k-points may change the gradient by up to a quarter, or by 0.04 × 10²¹ V/m² where it is small.", "We haven't compared a gradient at Pt1 and Pt2 with measurement, so the known error doesn't cover it.", "Where the asymmetry is near 1, Vzz's sign and axis say little."]}, "run_times": {"this_property": ["r²SCAN single point with electric field gradients (10 atoms, 1,620 k-points): 3.5 min on 4 vCPUs (Intel Xeon).", "r²SCAN single point with electric field gradients on a coarser k-mesh as a check (10 atoms, 768 k-points): 65 s on 4 vCPUs (Intel Xeon).", "r²SCAN single point (10 atoms, 384 k-points): 58 s on 4 vCPUs (AMD EPYC).", "Together these used 22 vCPU-minutes."]}}